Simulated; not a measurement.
{"formula": "Li3TcO4", "space_group": "Pmmn", "property": "magnetic ordering temperature, exchange couplings and magnons", "method": {"name": "r²SCAN linear response, with a classical Monte Carlo", "program": "The DFT code and UppASD 6.0.2", "known_error": "On insulators it came within a fifth of the measured ordering temperature for 10 of 16 in our first test, but within a quarter for only 3 of 11 in a second, where it gave 0.5 to 5 times the measured one."}, "notes": ["The spins are turned slightly, with all the electrons free to relax, and the energy is mapped on E = −Σ J e·e over pairs of unit vectors, so a positive J favours parallel spins.", "The response is on a k-mesh of 60 points, with 332 empty bands and a smearing of 0.05 eV.", "The Curie–Weiss temperature is much rougher than an ordering temperature, and can have the wrong sign where couplings compete.", "A coupling's neighbours are the number of such pairs that an atom of its first site has, on average.", "With the same couplings, quantum spins S would have mean-field and Curie–Weiss temperatures (S + 1)/S times as large as these classical ones.", "The remaining notes are on the crystal's structure and ground state.", "r²SCAN can choose the wrong magnetic order, or give one to a crystal that really has none."], "caution": "Some of these results are doubtful; see the notes after them.", "structure": {"origin_choice": 2, "cell": {"a": 4.029, "b": 6.856, "c": 5.866}, "sites": [["Li", "2a", 0.25, 0.25, 0.1784], ["Li", "4e", 0.25, 0.5078, 0.6643], ["Tc", "2b", 0.25, 0.75, 0.165], ["O", "2a", 0.25, 0.25, 0.8342], ["O", "2b", 0.25, 0.75, 0.8526], ["O", "4e", 0.25, 0.5205, 0.3232]], "relaxed_in": "r²SCAN", "starting_structure": "a calculated one from the Open Quantum Materials Database"}, "values": {"neel_temperature_K": null, "mean_field_temperature_K": 463, "curie_weiss_temperature_K": -466, "model_keeps_the_order": true, "magnon_bandwidth_meV": 148, "mean_spins_with_what_they_induce_μB": {"Tc": 1.73}, "chief_couplings": [{"pair": "Tc–Tc", "distance_Å": 4.03, "neighbours": 2, "spins": "opposed", "J_meV": -58.1}, {"pair": "Tc–Tc", "distance_Å": 4.42, "neighbours": 4, "spins": "half opposed", "J_meV": -1.7}, {"pair": "Tc–Tc", "distance_Å": 5.59, "neighbours": 2, "spins": "parallel", "J_meV": -0.36}, {"pair": "Tc–Tc", "distance_Å": 5.59, "neighbours": 2, "spins": "opposed", "J_meV": -0.22}, {"pair": "Tc–Tc", "distance_Å": 8.06, "neighbours": 2, "spins": "parallel", "J_meV": 1.7}]}, "ground_state": {"method": "r²SCAN", "program": "dft", "energy_above_hull_meV_per_atom": 0, "magnetic_order": "antiferromagnetic"}, "notes_on_the_results": {"notes": ["In this calculation it is an insulator.", "All of one atom's couplings add up to: Tc +120 meV. In such a sum each counts as positive where it favours this order. The model fades them out between 7 and 14 Å, and each sum is of the faded ones, though the chief couplings are given whole. In the model, parallel spins lie 120 meV per spin above this order, with the structure held.", "This order isn't quite stable in the model, but cooling it in UppASD finds nothing that is lower by a thousandth of its energy.", "In a classical Monte Carlo (UppASD) it orders at 11 K, against 463 K in mean field. Its couplings of over a twentieth of the strongest join the spins only into chains. The Monte Carlo's figure then rests on what little holds the order together, and on the shape of the sample that was simulated, so it isn't given as a value. Whether and where the real crystal orders would also depend on quantum fluctuations and on the anisotropy, which is left out.", "The magnons are from linear spin-wave theory without anisotropy, and the long waves depend too much on distant couplings to be settled.", "The remaining notes are on the crystal's structure and ground state.", "Without a U, the gap in r²SCAN of a compound with moments on an open d shell can be several times too narrow."]}, "run_times": {"this_property": ["r²SCAN single point (32 atoms, 48 k-points, spin-polarised, light settings): 12 s on 16 vCPUs (Intel Xeon).", "r²SCAN single point with exchange couplings (32 atoms, 60 k-points, spin-polarised): 9.1 min on 16 vCPUs (Intel Xeon).", "UppASD, classical Heisenberg Monte Carlo temperature scan with the model's ground state and spin waves (4 spins and 260 couplings per cell, supercells of some thousands of spins): 39 s on 16 vCPUs (AMD EPYC).", "Together these used 2.7 vCPU-hours."]}}